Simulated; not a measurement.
{"formula": "CsNpOsO6", "space_group": "Imma", "property": "Mössbauer parameters", "of": {"nucleus": "237Np"}, "method": {"name": "r²SCAN", "program": "dft", "known_error": "In our tests its isomer shifts missed 6 measured ones by 6 mm/s on average, of a range of 92."}, "notes": ["The parameters are for atoms at rest. They are calculated with harder PAW data than usual. Velocities are for the γ ray of 59.54 keV. The coupling is eQVzz, for the ground level's tabulated quadrupole moment Q of +3886 mb (Stone, IAEA, INDC(NDS)-0833, 2021).", "The isomer shift is against NpAl₂, from the density at the nucleus by a straight line that is fitted to the measured shifts of 6 sites. So few sites, of which only one is in a metal, make the known error itself unsure. The one of Np(VI) was missed by 16 mm/s when it was left out of the fit. We haven't compared this nucleus's calculated couplings with measured ones.", "Spin–orbit coupling is left out, which can move the gradients at and beside Np and Os. In our tests it moved some heavy elements' by next to nothing, and Bi's in Bi₂Se₃ by over half.", "The gradients are those of the magnetic state, whose order, uneven filling of the orbitals or slight distortion can give a site a gradient or an asymmetry that the structure's symmetry forbids.", "The remaining notes are on the crystal's structure and ground state.", "A partly filled 5f shell has several states in r²SCAN, and a calculation can end in one that is up to 0.1 eV per atom above the lowest, with another gap and another ranking of the magnetic orders.", "The ground state's moments on neptunium are the spins alone, without the orbital moments that spin–orbit coupling brings. The real moments on neptunium, and their order, may be quite different, or they may vanish.", "r²SCAN puts the filled 5f levels of neptunium too high and the empty ones too low, so the real gap may be much wider than r²SCAN's, as it was by 1.5 to 2 eV in our tests of three dioxides.", "The ground state's two gaps alone don't show whether spin–orbit coupling has inverted the bands.", "With spin–orbit coupling a gap in r²SCAN is usually too narrow, unless the bands are inverted, so it needn't be nearer the real one than the gap without.", "The magnetic orders were compared without spin–orbit coupling, which is strong on Os, and can change which is lowest.", "r²SCAN can choose the wrong magnetic order, or give one to a crystal that really has none."], "caution": "The crystal's structure or ground state is in some doubt; see the notes after the results.", "values": {"sites": {"Np": {"isomer_shift_mm_per_s": -57, "quadrupole_coupling_mm_per_s": null}}}, "structure": {"cell": {"a": 7.284, "b": 7.768, "c": 10.551}, "sites": [["Cs", "4e", 0, 0.25, 0.6105], ["Np", "4a", 0, 0, 0], ["Os", "4c", 0.25, 0.25, 0.25], ["O", "4e", 0, 0.25, 0.2945], ["O", "4e", 0, 0.25, 0.9238], ["O", "16j", 0.2037, 0.0722, 0.1238]], "relaxed_in": "r²SCAN", "starting_structure": "a calculated one from the Alexandria database"}, "ground_state": {"method": "r²SCAN", "program": "dft", "energy_above_hull_meV_per_atom": 0, "magnetic_order": "antiferromagnetic"}, "notes_on_the_results": {"notes": ["At Np the calculation gives a quadrupole coupling eQVzz of +15.78 mm/s, from Vzz = +8.06 at 46° to its shortest bond (to O) and η = 0.78, with Vzz in 10²¹ V/m².", "No quadrupole coupling is given as a value, since the f shell may be partly filled, and this calculation can't be relied on for which of its orbitals are filled.", "No hyperfine field is given, since at Np it usually comes mostly from the 5f electrons' orbital moment, which needs spin–orbit coupling.", "The remaining notes are on the crystal's structure and ground state.", "In its magnetic order, a distortion shifts atoms by up to 0.01 Å, which is averaged out in the structure that is given."]}, "run_times": {"this_property": ["r²SCAN single point with electric field gradients (18 atoms, 144 k-points, spin-polarised, 800 eV cutoff): 3.9 min on 16 vCPUs (Intel Xeon)."]}}